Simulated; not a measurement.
{"formula": "HfZr5", "space_group": "Cmmm", "property": "electric field gradients and quadrupole couplings", "method": {"name": "r²SCAN", "program": "dft", "known_error": "In our tests on 74 crystals, 83 quadrupole couplings of various elements lay typically 10% from the measured ones, and within 25% four times in five, though small ones can be far off."}, "notes": ["Spin–orbit coupling is left out, which can move the gradients at and beside Hf. In our tests it moved some heavy elements' by next to nothing, and Bi's in Bi₂Se₃ by over half."], "caution": "Some of these results are doubtful; see the notes after them.", "structure": {"cell": {"a": 4.526, "b": 13.575, "c": 4.524}, "sites": [["Hf", "2a", 0, 0, 0], ["Zr", "2c", 0.5, 0, 0.5], ["Zr", "4i", 0, 0.335, 0], ["Zr", "4j", 0, 0.165, 0.5]], "relaxed_in": "r²SCAN", "starting_structure": "a calculated one from the Alexandria database"}, "values": {"sites": null}, "ground_state": {"method": "r²SCAN", "program": "dft", "energy_above_hull_meV_per_atom": 87, "magnetic_order": "none"}, "notes_on_the_results": {"notes": ["The gradients are for atoms at rest. Vzz is the tensor's principal value of largest size, in 10²¹ V/m², and η its asymmetry. C_Q is the size of eQVzz/h, for ¹⁷⁷Hf, which has spin 7/2 and Q = +3370 mb (Stone, IAEA, INDC(NDS)-0833, 2021). A site's number counts its element's sites in the structure's order. None is given as a value, since a gradient at Hf didn't settle.", "The gradient at Hf didn't settle, since its Vzz of about −0.48 changes by 0.19 on a coarser mesh of k-points.", "Vzz at other sites: Zr1 +1.81, Zr2 +0.66, Zr3 +0.83.", "At another element's site that isn't called unsure, a coarser mesh of k-points may change the gradient by up to a quarter, or by 0.04 × 10²¹ V/m² where it is small.", "The remaining notes are on the crystal's structure and ground state.", "Another structure of this formula, one from our own calculations in space group Pmmm, lies 87 meV per atom below the crystal."]}, "run_times": {"this_property": ["r²SCAN single point with electric field gradients (6 atoms, 2,808 k-points): 9 s on 16 vCPUs (AMD EPYC).", "r²SCAN single point with electric field gradients (6 atoms, 1,344 k-points): 25 s on 4 vCPUs (Intel Xeon).", "Together these used 4.1 vCPU-minutes."]}}